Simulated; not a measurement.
{"what": "Modifying a surface, as before an etch: added O, on Ge(100)-(2×1), with one Cl on each dimer atom", "coverage": "24 O atoms in the cell, which is 18.8 per nm², or 3 for each (1×1) cell of the unreconstructed face", "series": "The coverage changes, through 1, 2, 4, 8, 16 and 24 in the cell.", "method": "Plane-wave PAW DFT in our DFT code, with a smooth cutoff centred on 570 eV, a Γ-centred 3×3 mesh, a dipole correction, and Gaussian smearing of 0.02 eV, extrapolated to zero. Slabs and gases were relaxed in r²SCAN+rVV10. RPBE, rev-vdW-DF2 and HSE06 are single points on the r²SCAN+rVV10 structures and lattice, and of those only rev-vdW-DF2 has dispersion. The cell keeps the untreated lattice, so a modified layer can be strained. Energies have no zero-point, thermal or spin–orbit terms, and none is a barrier. Each slab's energy had a search for lower electronic states, spin-polarised ones included (a lighter one in HSE06). Each gas is the lowest of a few shapes, in each functional's own lowest spin, which needn't be the measured ground state.", "starting_surface": "Cl₈Ge₅₆H₁₆, over 128.0 Å². The slab was cut from the bulk crystal, with 7 atomic layers and an H-capped back. The lowest 2 layers and their H are held.", "search": "Basin hopping with short anneals, on the learned potentials PET-MAD-XS and PET-MAD-S (1.6), which have no spin, tried 18,666 structures, with the added atoms on the surface, in its bonds and beneath it. From the lowest, 200 more were tried on another learned potential. The surface's own atoms could move, but none was added or lost. A structure didn't count if a molecule had come off, if two like added atoms had bonded, if one lay among the held atoms, or if it stood over 6 Å above the starting top. DFT calculated 20 of them and relaxed 18, with PET-MAD-S choosing the optimiser's steps. The lowest in this cell needn't be the real surface's form, nor one that it can reach.", "known_errors": "This kind's check against measurements passed for structures, and missed for energies and levels. In r²SCAN+rVV10, 25 bond lengths of adatoms on metals, Si and Ge were off by a mean 1.3% (0.03 Å), and the commonest site was right in all 30 layers, though for I on Ni(100) the lowest structure was a rebuilt one, and not the measured overlayer. It overbound H, O, Cl and I on metals by a mean 12% of the bond to the free atom (0.41 eV in 14 cases, against a mark of 8%), and by 28% in the four with a halogen. On those 14, rev-vdW-DF2 erred by 12% and RPBE by 5%. They take the lowest calculated coverage, which can be below the measured one. In r²SCAN+rVV10, eight changes of a work function, ionisation energy or electron affinity were off by a mean 38% (0.51 eV, against a mark of 25%), and 11 of 12 measured signs were right. The largest error was 87% (2.6 eV), for O on diamond, where the search found a rebuilt layer that the real surface needn't have. No binding energy was checked on a semiconductor. Against nine measured enthalpies of reactions among main-group gases, the bare electronic energies were off by a mean 2% (0.16 eV) in r²SCAN+rVV10, 8% in RPBE, 5% in rev-vdW-DF2 and 2% in HSE06. Against four of tungsten's fluorides, which also lack spin–orbit coupling, r²SCAN+rVV10 overbound by a mean 7% (0.9 eV). Removal energies haven't been checked against measurements, and aren't etch rates. They can jump by several eV between coverages, with how well the hole heals. Of about 1,600 whose remaining atoms another calculation also reached, a fifth were over 10% lower with the rest in its lowest known form. RPBE's removal energies can be far below the others'. In one test each on Si, TiN and HfO₂, relaxing the slabs in RPBE at its own volume raised them by 1, 5 and 19% (up to 0.65 eV), which closed under a fifth of that difference. A second search, twice as hard and from another seed, ended over 0.05 eV a cell above or below the first in 3 of 78 plain overlayers, and in 33 of 76 rebuilt layers. Those 33 differed by a median 3% of the mean reaction energy (0.04 eV), and four by over 10%. On the same structures and one k-point, VASP differed from our DFT code by a mean 0.7% in both 173 reaction energies (0.01 eV) and 100 removal energies (0.03 eV). Lower structures can still have been missed. A rebuilt layer's shift of levels depends on the structure that its search ended in, which all the methods share. In 76 such layers a second search moved it by a mean 22% (0.24 eV) in r²SCAN+rVV10, and by up to 2 eV, with a change of sign. It moved 78 plain overlayers' shifts by a mean 4%, and seven of those by 0.05 to 0.5 eV.", "lowest_structure_in_r²SCAN+rVV10": "Back bonds broken in the cell: 27. Added atoms that lie beneath a neighbour: 15. Atoms other than H, N, O, S and halogens that lie over 1.2 Å from the starting places that they best match: 9 Ge (up to 4.0 Å; 7 lifted by over 1.5 Å, and at most 3.9). With so many moved, another matching of the atoms could give far fewer broken and new bonds. New bonds among the surface's own atoms: 2 Ge–Ge.", "reaction_energies_eV (negative is downhill)": [{"reaction": "1/2 O₂(g) → O(surface)", "mean_from_the_starting_surface": {"r²SCAN+rVV10": -2.56, "RPBE": -2.04, "rev-vdW-DF2": -2.39, "HSE06": -2.37}, "methods_on_its_sign": "they agree", "mean_from_16_to_24_in_the_cell": {"r²SCAN+rVV10": -2.54, "RPBE": -2.02, "rev-vdW-DF2": -2.41, "HSE06": -2.34}}, {"reaction": "O(g) → O(surface)", "mean_from_the_starting_surface": {"r²SCAN+rVV10": -5.39, "RPBE": -4.94, "rev-vdW-DF2": -5.47, "HSE06": -5.09}, "methods_on_its_sign": "they agree"}, {"reaction": "H₂O(g) → O(surface) + H₂(g)", "mean_from_the_starting_surface": {"r²SCAN+rVV10": -0.07, "RPBE": 0.32, "rev-vdW-DF2": 0.03, "HSE06": 0.24}, "methods_on_its_sign": "they disagree"}], "taking_off_an_atom": {"about": "The energy to take one atom of the surface into the gas, alone or with ligands from within 5 Å. PET-MAD-S ranked up to 12 unlike atoms that have enough within that reach, mostly with only their own and the nearest others, and DFT relaxed what the easiest of those left behind. That had no further search, so each value is an upper bound on its reaction's energy in this cell. A lone atom was taken from a modified site. Bonds and moves are net changes, since a like atom can drop into the hole. Only these products were tried.", "from_this_surface": [{"leaves_as": "GeCl(g)", "its_unpaired_electrons_in_r²SCAN+rVV10": 1, "energy_eV": {"r²SCAN+rVV10": 3.47, "RPBE": 2.3, "rev-vdW-DF2": 3.06, "HSE06": 3.03}, "methods_on_the_sign": "they agree", "bonds_cut": {"Ge–Ge": 1, "Ge–O": 2}, "net_bonds_gained_by_the_rest": {"Ge–O": 2, "Ge–Ge": -1}, "its_ligands": "It had 1 of its 1 ligand already.", "atoms_tried": 8, "largest_move_of_the_rest_Å": 2.18}, {"leaves_as": "GeO(g)", "its_unpaired_electrons_in_r²SCAN+rVV10": 0, "energy_eV": {"r²SCAN+rVV10": 2.52, "RPBE": 1.42, "rev-vdW-DF2": 2.12, "HSE06": 2.19}, "methods_on_the_sign": "they agree", "bonds_cut": {"Ge–Cl": 1, "Ge–O": 3}, "net_bonds_gained_by_the_rest": {"Ge–Cl": 1, "Ge–O": 2}, "its_ligands": "It had 1 of its 1 ligand already.", "atoms_tried": 8, "largest_move_of_the_rest_Å": 3.06}], "from_the_starting_surface": [{"leaves_as": "GeCl(g)", "its_unpaired_electrons_in_r²SCAN+rVV10": 1, "energy_eV": {"r²SCAN+rVV10": 4.75, "RPBE": 3.36, "rev-vdW-DF2": 3.96, "HSE06": 4.51}, "methods_on_the_sign": "they agree", "bonds_cut": {"Ge–Ge": 3}, "its_ligands": "It had 1 of its 1 ligand already.", "atoms_tried": 2, "largest_move_of_the_rest_Å": 1.55, "with_the_rest_in_its_lowest_known_form": {"about": "Another calculation reached a lower structure of the remaining atoms, from another starting surface on the same held atoms. Getting there from this one may take several hops, which weren't calculated.", "energy_eV": {"r²SCAN+rVV10": 4.51, "RPBE": 3.48, "rev-vdW-DF2": 3.78, "HSE06": 4.32}}}]}, "the_modified_layer": {"about": "All in r²SCAN+rVV10, as means over each group. For the surface's own atoms, two numbers are the values before and after the modification. Bonds are judged by distance. A back bond joins two of the starting surface's atoms, other than H and terminal groups, and counts as broken once it's 25% longer or another atom has gone into it. ICOHP (more negative for a stronger covalent bond, and not a bond energy) and the bond order ICOBI come from our DFT code's own, still provisional projection, and compare only between bonds of the same elements. Bader's charges are left out where their basins are in doubt. Löwdin's depend on the projection, and show only trends.", "added_atoms": [{"atoms": "15 O, bonded to 2 Ge, with at least one of those over 0.6 Å above it", "height_over_those_Å": -0.12, "Bader_charge_e": -1.27, "Löwdin_charge_e": -0.74, "O–Ge": {"length_Å": 1.766, "range_Å": [1.72, 1.86], "ICOHP_eV": -7.51, "ICOBI": 0.77}}, {"atoms": "9 O, bonded to 2 Ge", "height_over_those_Å": 0.36, "Bader_charge_e": -1.27, "Löwdin_charge_e": -0.75, "O–Ge": {"length_Å": 1.754, "range_Å": [1.73, 1.79], "ICOHP_eV": -7.75, "ICOBI": 0.78}}], "lowest_and_highest_added_atom_over_the_starting_top_Å": [-4.44, 0.65], "mean_distance_to_the_nearest_like_added_atom_Å": {"O": 2.72}, "the_surface's_atoms": [{"atoms": "1 Ge, bonded to 1 O of the added atoms", "rise_Å": 0.03, "Bader_charge_e": [-0.05, 0.77], "change_of_Löwdin_charge_e": 0.58, "back_bonds_an_atom": {"before": 4.0, "kept": 2.0, "broken": 2.0, "new": {"Ge": 1.0}}, "kept_back_bonds": {"to": "Ge", "length_Å": [2.427, 2.48], "ICOHP_eV": [-5.39, -4.98], "ICOBI": [0.89, 0.821]}}, {"atoms": "7 Ge, bonded to 2 O of the added atoms", "rise_Å": 0.09, "Bader_charge_e": [0.07, 1.29], "change_of_Löwdin_charge_e": 0.86, "back_bonds_an_atom": {"before": 3.9, "kept": 1.7, "broken": 2.1}, "kept_back_bonds": {"to": "Ge", "length_Å": [2.458, 2.437], "ICOHP_eV": [-5.14, -5.38], "ICOBI": [0.877, 0.823]}}, {"atoms": "2 lifted Ge, bonded to 2 O of the added atoms", "rise_Å": 1.82, "Bader_charge_e": [0.52, 1.78], "change_of_Löwdin_charge_e": 0.79, "back_bonds_an_atom": {"before": 3.0, "kept": 0.0, "broken": 3.0, "new": {"Ge": 1.0}}}, {"atoms": "2 Ge, bonded to 3 O of the added atoms", "rise_Å": 0.83, "Bader_charge_e": [0.25, 2.12], "change_of_Löwdin_charge_e": 1.22, "back_bonds_an_atom": {"before": 3.5, "kept": 0.5, "broken": 3.0}, "kept_back_bonds": {"to": "Ge", "length_Å": [2.467, 2.437], "ICOHP_eV": [-5.23, -5.54], "ICOBI": [0.873, 0.826]}}, {"atoms": "5 lifted Ge, bonded to 3 O of the added atoms", "rise_Å": 2.22, "Bader_charge_e": [0.41, 2.4], "change_of_Löwdin_charge_e": 1.24, "back_bonds_an_atom": {"before": 3.2, "kept": 0.0, "broken": 3.2}}, {"atoms": "2 Ge, bonded to 4 O of the added atoms", "rise_Å": 0.55, "Bader_charge_e": [-0.01, 2.53], "change_of_Löwdin_charge_e": 1.64, "back_bonds_an_atom": {"before": 4.0, "kept": 0.0, "broken": 4.0}}], "broken_back_bonds_in_the_cell": 27}, "levels_eV": {"about": "The edges are the highest filled and lowest empty levels on the mesh, from the vacuum over the top face. The whole slab's are often states of its untreated back, so the upper half's take only levels with a third or more of their weight above about the starting slab's middle, and can jump by 1 eV or more as a level crosses that share. They are a thin slab's, which may be surface states, and aren't the bulk's ionisation energy or electron affinity.", "edges": {"r²SCAN+rVV10": {"before": {"whole_slab": [-6.4, -5.08], "upper_half": [-6.4, -5.08]}, "after": {"whole_slab": [-6.18, -4.7], "upper_half": [-6.18, -4.64]}}, "HSE06": {"before": {"whole_slab": [-6.65, -4.92], "upper_half": [-6.65, -4.92]}, "after": {"whole_slab": [-6.44, -4.53], "upper_half": [-6.44, -4.45]}}}, "rise_of_the_vacuum_level_over_the_held_atoms'_potential": {"r²SCAN+rVV10": -0.19, "RPBE": -0.2, "rev-vdW-DF2": -0.16, "HSE06": -0.21}}, "other_structures": {"others_that_r²SCAN+rVV10_relaxed_to_within_0.01_to_0.2_eV_a_cell": 1}, "structure": {"about": "Relaxed in r²SCAN+rVV10, in Cartesian Å, and without its 40 deepest atoms.", "cell": [[11.313, 0.0, 0.0], [0.0, 11.313, 0.0], [0.0, 0.0, 31.0]], "added": ["O 8.46 8.41 13.93", "O 2.32 9.08 13.79", "O 11.13 7.63 13.79", "O 7.75 3.44 13.32", "O 5.68 1.80 12.69", "O 10.35 10.08 12.60", "O 4.39 4.41 12.42", "O 8.76 5.96 12.40", "O 2.86 0.04 12.20", "O 8.14 0.83 11.80", "O 1.75 7.43 11.68", "O 1.63 2.33 11.50", "O 4.17 9.10 11.45", "O 7.37 8.01 11.29", "O 9.52 3.52 11.24", "O 11.31 5.48 10.70", "O 11.15 0.30 10.65", "O 6.12 5.57 10.58", "O 5.82 11.17 10.46", "O 10.80 8.34 10.15", "O 3.25 5.57 10.11", "O 4.67 3.22 9.82", "O 7.21 2.04 9.39", "O 1.49 7.09 8.84"], "others": ["Cl 10.43 9.89 15.85", "Cl 4.83 3.39 15.35", "Cl 7.88 0.76 14.89", "Cl 1.39 1.30 14.67", "Cl 2.41 6.02 14.49", "Cl 5.08 10.32 14.29", "Cl 10.70 4.20 14.18", "Ge 10.09 9.03 13.94", "Cl 5.96 6.68 13.87", "Ge 1.51 7.58 13.40", "Ge 4.46 2.91 13.31", "Ge 7.36 1.75 13.10", "Ge 3.56 9.90 12.88", "Ge 2.50 1.63 12.86", "Ge 7.70 7.28 12.85", "Ge 9.15 4.31 12.76", "Ge 10.46 0.55 12.35", "Ge 4.62 4.71 10.73", "Ge 0.66 7.06 10.40", "Ge 7.44 0.46 10.18", "Ge 1.14 1.35 10.07", "Ge 4.57 10.01 9.96", "Ge 6.95 7.00 9.89", "Ge 10.15 4.43 9.85", "Ge 2.82 0.02 8.81", "Ge 8.56 5.76 8.58", "Ge 5.80 2.72 8.53", "Ge 0.02 2.82 8.52", "Ge 8.92 10.81 8.50", "Ge 10.71 9.02 8.50", "Ge 5.66 8.47 8.47", "Ge 2.72 5.85 8.44", "Ge 1.38 9.97 7.32", "Ge 4.24 1.32 7.24", "Ge 7.10 4.33 7.21", "Ge 9.87 1.38 7.19", "Ge 1.45 4.19 7.14", "Ge 9.90 7.15 7.11", "Ge 7.13 9.86 7.11", "Ge 4.26 7.12 7.06"]}, "run_times": ["r²SCAN+rVV10 relaxation of the starting surface in our DFT code, with other functionals' single points (80 atoms): 775 s on 16 vCPUs (AMD EPYC).", "r²SCAN+rVV10 relaxations of a gas in our DFT code, with other functionals' single points, 6 runs (1 to 3 atoms): 29 to 800 s each on 8 vCPUs (AMD EPYC).", "relaxations with the treatment undone, on the learned potential PET-MAD-S (1.6): 59 s on 16 vCPUs (Intel Xeon).", "r²SCAN+rVV10 relaxations of the surfaces that products leave behind, in our DFT code, with other functionals' single points (78 atoms): 4,196 s on 16 vCPUs (Intel Xeon).", "HSE06 single points in our DFT code, from r²SCAN+rVV10's states, 2 runs (80 to 104 atoms): 105 to 169 s each on one H100.", "a look for atoms to remove, on the learned potential PET-MAD-S (1.6): 32 s on 16 vCPUs (Intel Xeon).", "basin hopping on the learned potentials PET-MAD-XS and PET-MAD-S (1.6), 2 runs (104 atoms): 2,507 to 5,201 s each on 16 vCPUs (AMD EPYC, Intel Xeon).", "random changes to structures, with no calculation: 7 s on 4 vCPUs (AMD EPYC).", "relaxations with a learned potential, and not DFT (104 atoms): 25 s on one shared H100.", "r²SCAN+rVV10 relaxations of a coverage's candidates in our DFT code, with other functionals' single points (104 atoms): 5,428 s on 16 vCPUs (AMD EPYC).", "r²SCAN+rVV10 relaxations of the surfaces that products leave behind, in our DFT code, with other functionals' single points (102 atoms): 18,285 s on 32 vCPUs (Intel Xeon)."]}